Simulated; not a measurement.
{"formula": "C16H12N2", "space_group": "P2_1/c", "property": "relaxed structure and formation energy", "method": {"name": "r²SCAN+rVV10", "program": "dft", "known_error": "On molecular and organic crystals with hydrogen in our tests, none with a Hubbard U, it put 14 formation energies 0.1 eV per atom below their measured enthalpies, and made volumes 5% too small, on average. Its competing phases and elements may have used any of our builds. Put on one zero, their energies agreed within 0.13 meV per atom in nine of ten, but about one magnetic run in fifty ended in another state."}, "notes": ["A learned potential took the relaxation's first steps, and DFT finished it. No distortion of lower symmetry was looked for, except any that an order of spins or orbitals brings, so the crystal may be unstable against one.", "The hull is built from a list of measured and predicted phases of these elements, in the same method. Most of those were relaxed by a learned potential and then loosely by DFT, which in a few left the potential's cell as it was.", "The formation energy leaves out zero-point energy, which matters with so much hydrogen.", "The cohesive energy is relative to free atoms, and not to free molecules.", "An organic compound can lie far above the hull and still keep, since its bonds change only over high barriers.", "The groups are judged by their atoms' distances, and leave out bonds to metals.", "A label such as C1 counts that element's sites, in the structure's order.", "The formation energy is relative to graphite, H₂ molecules and N₂ molecules.", "Our list of phases has no other structure of this formula, so none was compared.", "In a crystal of molecules, the gap in r²SCAN+rVV10 was typically 35 to 45% narrower than by G₀W₀ in our tests."], "values": {"formation_energy_eV_per_atom": 0.047, "energy_above_hull_meV_per_atom": 208, "cohesive_energy_eV_per_atom": 5.32, "band_gap_eV": 3.75, "gap_is_direct": false, "least_direct_gap_eV": 3.79, "density_g_per_cm3": 1.34, "volume_Å3_per_atom": 9.63, "magnetic_order": "none", "covalent_groups_of_non_metals_per_formula_unit": {"C16H12N2": 1}, "dimensions_of_bonding": 0, "is_polar": false, "nearest_neighbours_Å": {"C–H": 1.08, "C–N": 1.16, "C–C": 1.38}, "neighbours": {"C1": "2 H at 1.09 Å (108° apart) and 2 C at 1.50 and 1.54 Å (C–C–C 111°)", "C2": "1 N at 1.16 Å and 1 C at 1.42 Å (N–C–C 178°)", "C3 and C4": "3 C at 1.40 to 1.50 Å", "C5, C6, C7 and C8": "1 H at 1.08 to 1.09 Å and 2 C at 1.38 to 1.40 Å (C–C–C 119 to 121°)", "H1, H2, H3, H4, H5 and H6": "1 C at 1.08 to 1.09 Å", "N": "1 C at 1.16 Å"}, "lowest_mixture_of_other_formulas": [{"formula": "C", "share_of_atoms": 0.483}, {"formula": "NH3", "space_group": "P2_13", "share_of_atoms": 0.267, "formation_energy_eV_per_atom": -0.365, "structure_is_from": "the Materials Project"}, {"formula": "CH4", "space_group": "I-43m", "share_of_atoms": 0.25, "formation_energy_eV_per_atom": -0.258, "structure_is_from": "the Materials Project"}], "energy_above_that_mixture_meV_per_atom": 208}, "structure": {"cell": {"a": 7.67, "b": 5.757, "c": 14.761, "beta": 117.59}, "sites": [["C", "4e", 0.0623, 0.0603, 0.4781], ["C", "4e", 0.1255, 0.0373, 0.2365], ["C", "4e", 0.2774, 0.0373, 0.5498], ["C", "4e", 0.3255, 0.0115, 0.3105], ["C", "4e", 0.3786, 0.2166, 0.6176], ["C", "4e", 0.3786, 0.6666, 0.0523], ["C", "4e", 0.4242, 0.1921, 0.3789], ["C", "4e", 0.4246, 0.6941, 0.8125], ["H", "4e", 0.0216, 0.2438, 0.4648], ["H", "4e", 0.0282, 0.5186, 0.9043], ["H", "4e", 0.3016, 0.1238, 0.1151], ["H", "4e", 0.3016, 0.6963, 0.4979], ["H", "4e", 0.3443, 0.1516, 0.8775], ["H", "4e", 0.347, 0.6666, 0.2597], ["N", "4e", 0.0357, 0.5564, 0.3266]], "relaxed_in": "r²SCAN+rVV10", "before_relaxation": {"source": "a measured one from the Crystallography Open Database", "space_group": "P2_1/c", "cell": {"a": 7.805, "b": 5.945, "c": 15.063, "beta": 118.58}, "sites": [["C", "4e", 0.0616, 0.048, 0.4775], ["C", "4e", 0.1258, 0.0304, 0.2369], ["C", "4e", 0.2765, 0.0297, 0.5498], ["C", "4e", 0.3285, 0.0095, 0.311], ["C", "4e", 0.3754, 0.2041, 0.6163], ["C", "4e", 0.3796, 0.6657, 0.0539], ["C", "4e", 0.424, 0.1853, 0.3773], ["C", "4e", 0.429, 0.6871, 0.8143], ["H", "4e", 0.0278, 0.2048, 0.4603], ["H", "4e", 0.0321, 0.5324, 0.9158], ["H", "4e", 0.3083, 0.1649, 0.114], ["H", "4e", 0.3156, 0.7161, 0.51], ["H", "4e", 0.3564, 0.1845, 0.8755], ["H", "4e", 0.365, 0.6948, 0.2703], ["N", "4e", 0.0344, 0.546, 0.3244]]}}, "measured": ["Measured at 173 K: a = 7.805 Å, b = 5.945 Å, c = 15.063 Å and β = 118.58° (Wu et al., ACS Catalysis, 2019; COD 4514787). The relaxed volume is 5.9% smaller. In the measured cell, the relaxed fractional coordinates put every atom but H within 0.08 Å of its measured place, and every H within 0.26 Å. A measured place of H is often rough, above all where it was found with X-rays, which hardly see H and put it too near the atom that it is bonded to."], "notes_on_the_results": {"notes": ["Its volume ends 6% smaller than in the measured structure from which it began. The calculation leaves out thermal and zero-point expansion.", "The strongest bonds, judged by their lengths, form separate C₁₆H₁₂N₂ groups, and the shortest contact between those is H–N at 2.44 Å. Between atoms other than H it is C–N at 3.28 Å.", "No moments survive from a start with parallel spins.", "The band gap is indirect, from Γ to the zone-boundary point k = (0, 0.5, 0.5). The least direct gap lies at the zone-boundary point k = (0, 0.5, 0.5). Here k is in the reciprocal axes of the conventional cell."]}, "run_times": {"relaxation_and_ground_state": ["The learned potential PET-MAD, first guess at the structure, which DFT may not use (60 atoms): 45 s on 4 vCPUs (AMD EPYC).", "r²SCAN+rVV10 single point (60 atoms, 18 k-points, spin-polarised): 12 s on 16 vCPUs (AMD EPYC).", "r²SCAN+rVV10 relaxation, 2 runs (60 atoms): 17 s (80 k-points, 2 steps) and 24 s (18 k-points, 14 steps) on 16 vCPUs (AMD EPYC).", "r²SCAN+rVV10 single point with band energies, 2 runs (60 atoms, 18 k-points): 11 s (bands at 19 k-points) and 15 s (bands at 49 k-points) on 16 vCPUs (AMD EPYC).", "Together these used 24 vCPU-minutes."]}}